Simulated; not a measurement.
{"formula": "NbVMoO6", "space_group": "C2/c", "property": "magnetic ground state among collinear orders", "method": {"name": "r²SCAN+U (U = 1 eV on V and 2.7 eV on Mo)", "program": "dft", "known_error": "On oxides and halides with a U in our tests, it told rightly whether a magnet has a net moment or is an antiferromagnet in 158 of 184, missed measured ordered moments by 0.3 μB on average, and gave an order to 10 of 11 that really have none. Its competing phases and elements may have used any of our builds. Put on one zero, their energies agreed within 0.13 meV per atom in nine of ten, but about one magnetic run in fifty ended in another state."}, "notes": ["The moments are spins alone, and a site's is that within a sphere whose radius is about 0.4 of its atom's shortest bond. That holds only a third to three quarters of a 4d or 5d ion's spin.", "The gap in r²SCAN+U may be too narrow, but a U on Mo or W can also open a gap in a crystal that is really a metal.", "With a U, an order of the d orbitals can distort a crystal far more than it really does."], "caution": "Some of these results are doubtful; see the notes after them.", "structure": {"cell": {"a": 5.078, "b": 8.718, "c": 8.995, "beta": 91.25}, "sites": [["Nb", "4e", 0, 0.3391, 0.25], ["V", "4e", 0, 0.6665, 0.25], ["Mo", "4a", 0, 0, 0], ["O", "8f", 0.1622, 0.4963, 0.1296], ["O", "8f", 0.1638, 0.1646, 0.1331], ["O", "8f", 0.1647, 0.1667, 0.6292]], "relaxed_in": "r²SCAN+U (U = 1 eV on V and 2.7 eV on Mo)", "starting_structure": "a calculated one from the Alexandria database"}, "values": {"magnetic_order": "ferromagnetic", "kind_of_order_is_decided_in_this_method": true, "net_moment_μB_per_formula_unit": 4.0, "magnetisation_T": 0.47, "site_moments_μB": {"Nb": 0.08, "V": 1.47, "Mo": 1.23}, "list_of_orders": [{"order": "parallel spins", "energy_meV_per_magnetic_atom": 0}, {"order": "spins opposed in 1/3 of the Mo–V pairs at 3.68 Å, none of the Mo–Mo pairs at 4.51 Å and 2/3 of the V–V pairs at 5.37 Å", "energy_meV_per_magnetic_atom": 18.9}, {"order": "spins opposed in 1/3 of the Mo–V pairs at 3.68 Å, none of the Mo–Mo pairs at 4.51 Å and 1/3 of the V–V pairs at 5.37 Å", "energy_meV_per_magnetic_atom": 19.1}, {"order": "Mo opposed to V (spins opposed in all of the Mo–V pairs at 3.68 Å, none of the Mo–Mo pairs at 4.51 Å and none of the V–V pairs at 5.37 Å)", "energy_meV_per_magnetic_atom": 60}]}, "ground_state": {"method": "r²SCAN+U", "program": "dft", "energy_above_hull_meV_per_atom": 69}, "notes_on_the_results": {"notes": ["By their coarse meshes of k-points, the list's energies can be several meV off.", "The crystal's relaxation began in space group P-31c with 18 atoms in the primitive cell, and didn't keep that symmetry.", "This is the lowest state found from 11 collinear starts. The list's distances and energies, per V or Mo atom, are from rougher runs with fewer k-points, on the structure to which parallel spins first relaxed. With the two compared states relaxed and with the full k-points, the best other state (spins opposed in 1/3 of the Mo–V pairs at 3.68 Å, none of Mo–Mo at 4.51 Å and 1/3 of V–V at 5.37 Å) lies 2.1 meV per V or Mo atom higher. The best other state turns over less often than the simplest orders do, as with two layers up and two down, or unevenly, as with one spin in four. Against parallel spins, the lowest of the simplest lies at +15.2 meV per V or Mo atom with the full k-points. The gap depends on the magnetic order: on the k-points of the final runs in r²SCAN+U, an order with opposed spins at +2.1 meV per V or Mo atom has a gap about 0.6 eV wider than the given order's. The list leaves out further states, from +26 up.", "Parallel spins gain 8.1 meV per V or Mo atom by a distortion that changes the crystal's symmetry, to which an opposed order led, and the comparison allows for that.", "The electrons with a U may settle in several states, and this is the lowest that a search found in this cell. The orbitals with a U have less symmetry than the starting structure, and the atoms were free to follow."]}}